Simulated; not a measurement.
{"formula": "SrCa4O5", "space_group": "C2/m", "property": "Bader charges", "method": {"name": "r²SCAN, with Bader's analysis of the density", "program": "our DFT code", "known_error": "In our tests on over 100 crystals, our DFT code's and VASP's mean charges of an element differed by 0.01 e in the median, and by about 0.3 e at most, in perchlorates, where our DFT code's match a calculation with all the electrons."}, "notes": ["A Bader charge is not an oxidation state: in a salt it's usually smaller, and in an alloy it also counts how the atoms share the space.", "Our own script averages the atoms' charges, and gives any maximum of the density on a bond between two like atoms of a non-metal or metalloid to those atoms.", "The remaining notes are on the crystal's structure and ground state.", "The gap in r²SCAN is typically 20 to 30% too narrow, by our tests."], "structure": {"cell": {"a": 11.429, "b": 3.44, "c": 8.452, "beta": 119.49}, "sites": [["Sr", "2a", 0, 0, 0], ["Ca", "4i", 0.1979, 0, 0.7962], ["Ca", "4i", 0.399, 0, 0.5952], ["O", "2c", 0, 0, 0.5], ["O", "4i", 0.2039, 0, 0.3082], ["O", "4i", 0.3951, 0, 0.1074]], "relaxed_in": "r²SCAN", "starting_structure": "a calculated one from the Alexandria database"}, "values": {"mean_charges_e": {"Sr": 1.51, "Ca": 1.53, "O": -1.52}, "mean_basin_volumes_Å3": {"Sr": 16.0, "Ca": 11.9, "O": 16.2}}, "ground_state": {"method": "r²SCAN", "program": "our DFT code", "energy_above_hull_meV_per_atom": 20, "magnetic_order": "none"}, "run_times": {"this_property": ["Our DFT code, r²SCAN single point with Bader charges (10 atoms, 288 k-points): 11 s on 4 vCPUs (AMD EPYC)."]}}